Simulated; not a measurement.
{"material": "amorphous Be₀.₉Si₀.₁O₁.₁ on Si", "family": "amorphous insulators on silicon, germanium and other cubic channels", "design": {"channel": "Si", "host": "Be", "guest": "Si", "share": 0.1, "nitrogen": 0}, "what": "one cell of amorphous Be₀.₉Si₀.₁O₁.₁", "formula": "Be62O76Si7", "method": "Quenched from the melt with the learned potential PET-MAD, which also gave the vibrations, and relaxed with its cell in r²SCAN (our DFT code). The gap with vibrations is from one snapshot, so its difference from the gap at rest is noisy. A gap is at Γ. It passes over one filled level for every 20 anions, and up to as many empty ones that are spread over fewer than ten atoms. The optical permittivity is from r²SCAN in VASP.", "check_against_measurements": {"summary": "This method failed its check, against internal photoemission from one group on 12 channels and photoemission from seven groups on silicon. Between channels, a change in the insulator's conduction edge over the channel's valence edge was 0.68 eV off (root mean square), where 0.5 was allowed and predicting no change gives 0.70. A change of insulator was 0.69 eV off for electrons, against 0.64, and 0.87 for holes, against 0.92. Without silica, both were about twice as far off as predicting no change. Against internal photoemission, the conduction edges of insulators other than silica lay 0.5 eV too low on silicon, on average, and 0.5 eV too high on germanium. Barriers for holes were 0.7 eV too high on average, and Al₂O₃'s and HfO₂'s on silicon 0.9 to 2.3 eV too high. Nine of the alloy channels weren't compared, SiGe among them. The channel's gap, which the barrier for electrons subtracts, is unchecked, as are the density, the permittivity and the bonds.", "properties": {}}, "caveats": ["By our own rule, a cell is partly crystallised if its cations' strongest Bragg peak is over half a perfect crystal's. Glassy ones have 0.15 to 0.4 of it, and some lie between.", "The hybrid's gaps of these glasses can miss those of real films by about 2 eV either way. Silica's is 9.9 eV against a measured 8.9 (Afanas'ev and Stesmans, 2000)."], "quench_ps": 15.0, "partly_crystallised": false, "density_g_cm3": 2.339, "optical_permittivity_zz": 2.568, "gap_ev": {"r2scan": 5.459, "hse06": 6.606, "dielectric_dependent_pbe0": 8.755, "dielectric_dependent_pbe0_with_vibrations": 8.538}, "cations": {"Be": {"anions_around": 3.435, "median_bond_angstrom": 1.593}, "Si": {"anions_around": 4.0, "median_bond_angstrom": 1.635}}, "largest_force_left_ev_angstrom": 0.059, "structure_from_learned_potential": {"lattice_angstrom": [[11.213, 0.0, 0.0], [0.0, 11.213, 0.0], [0.0, 0.0, 11.213]], "sites_fractional": [["O", 0.7249, 0.7028, 0.7991], ["Be", 0.363, 0.893, 0.5895], ["Be", 0.5431, 0.3222, 0.597], ["Be", 0.6465, 0.838, 0.0505], ["O", 0.7206, 0.1981, 0.3638], ["O", 0.5255, 0.0694, 0.8266], ["Be", 0.2737, 0.7204, 0.1532], ["Be", 0.386, 0.9329, 0.3942], ["Be", 0.2257, 0.7207, 0.412], ["Be", 0.8145, 0.791, 0.847], ["O", 0.4312, 0.9915, 0.511], ["O", 0.4145, 0.9823, 0.2685], ["O", 0.9275, 0.5983, 0.3948], ["Be", 0.127, 0.275, 0.7772], ["O", 0.9198, 0.0462, 0.3393], ["Be", 0.5281, 0.4605, 0.1967], ["Be", 0.3976, 0.5664, 0.505], ["O", 0.0649, 0.244, 0.3638], ["O", 0.3756, 0.2539, 0.8426], ["O", 0.9858, 0.8114, 0.2863], ["O", 0.0189, 0.3678, 0.76], ["Be", 0.4349, 0.7574, 0.0044], ["Be", 0.7835, 0.0638, 0.3237], ["O", 0.8421, 0.7768, 0.475], ["O", 0.2541, 0.5945, 0.5036], ["Si", 0.7367, 0.8808, 0.5126], ["Be", 0.1417, 0.6502, 0.5753], ["Be", 0.7114, 0.8997, 0.2532], ["Be", 0.0166, 0.295, 0.2394], ["O", 0.711, 0.9457, 0.3866], ["Be", 0.212, 0.2513, 0.3633], ["O", 0.2717, 0.3153, 0.4711], ["O", 0.1598, 0.1838, 0.6642], ["O", 0.7696, 0.8854, 0.9456], ["O", 0.5534, 0.9648, 0.0629], ["O", 0.0903, 0.4017, 0.5421], ["Be", 0.1716, 0.5636, 0.224], ["O", 0.2327, 0.9221, 0.6372], ["Be", 0.6874, 0.5254, 0.0645], ["O", 0.7937, 0.5776, 0.589], ["Be", 0.2385, 0.9445, 0.7674], ["Be", 0.2119, 0.1126, 0.923], ["Be", 0.0266, 0.8795, 0.7723], ["Be", 0.1995, 0.4465, 0.453], ["Be", 0.6082, 0.6906, 0.8602], ["Be", 0.2026, 0.3065, 0.5904], ["Be", 0.9212, 0.5256, 0.1621], ["O", 0.0996, 0.7591, 0.4923], ["Si", 0.5933, 0.2358, 0.2983], ["Be", 0.3504, 0.4524, 0.3062], ["O", 0.5011, 0.6113, 0.8118], ["O", 0.1988, 0.7001, 0.2742], ["O", 0.64, 0.4709, 0.9488], ["Be", 0.3992, 0.1206, 0.8278], ["Be", 0.8631, 0.0295, 0.697], ["Be", 0.3597, 0.3529, 0.7442], ["Be", 0.4859, 0.1145, 0.5071], ["O", 0.2919, 0.0425, 0.8392], ["O", 0.587, 0.5704, 0.1489], ["Si", 0.7998, 0.6355, 0.4579], ["Be", 0.5786, 0.1666, 0.7418], ["O", 0.2461, 0.3446, 0.0368], ["O", 0.8282, 0.3359, 0.8953], ["Be", 0.1566, 0.944, 0.1109], ["O", 0.5028, 0.6055, 0.5846], ["Be", 0.1038, 0.5626, 0.0295], ["Si", 0.0708, 0.0875, 0.6051], ["Be", 0.0096, 0.1157, 0.4114], ["Be", 0.9777, 0.7492, 0.4117], ["O", 0.7835, 0.9696, 0.612], ["O", 0.2087, 0.4642, 0.3136], ["O", 0.115, 0.9941, 0.2275], ["O", 0.7989, 0.5722, 0.1286], ["O", 0.8978, 0.5513, 0.8221], ["Be", 0.588, 0.4793, 0.3972], ["O", 0.8276, 0.0883, 0.817], ["Si", 0.942, 0.4209, 0.8706], ["O", 0.742, 0.0195, 0.1948], ["Be", 0.7172, 0.4649, 0.601], ["Be", 0.1169, 0.3142, 0.0202], ["O", 0.536, 0.1859, 0.6119], ["O", 0.703, 0.1073, 0.9861], ["O", 0.5629, 0.1784, 0.1721], ["Be", 0.176, 0.8919, 0.5109], ["O", 0.2276, 0.3783, 0.7155], ["Be", 0.9211, 0.4605, 0.3655], ["O", 0.109, 0.0202, 0.4818], ["O", 0.0631, 0.2258, 0.1283], ["O", 0.4242, 0.798, 0.6785], ["Si", 0.8204, 0.0223, 0.9514], ["O", 0.9657, 0.172, 0.5471], ["O", 0.0319, 0.4353, 0.9875], ["O", 0.1014, 0.6496, 0.9149], ["O", 0.6288, 0.7988, 0.5487], ["O", 0.565, 0.758, 0.9674], ["O", 0.169, 0.8096, 0.0718], ["O", 0.1862, 0.0603, 0.045], ["Si", 0.1869, 0.7633, 0.933], ["O", 0.6044, 0.3811, 0.2884], ["Be", 0.9989, 0.95, 0.2816], ["O", 0.6909, 0.5946, 0.3713], ["Be", 0.4067, 0.7164, 0.7854], ["O", 0.6467, 0.3838, 0.5124], ["Be", 0.452, 0.9137, 0.1572], ["Be", 0.9938, 0.3055, 0.4914], ["Be", 0.6897, 0.3908, 0.8434], ["O", 0.0046, 0.9976, 0.7005], ["O", 0.4841, 0.1832, 0.3816], ["O", 0.3002, 0.836, 0.4443], ["O", 0.399, 0.4601, 0.9531], ["Be", 0.5807, 0.0382, 0.9445], ["O", 0.4456, 0.5007, 0.3966], ["O", 0.6815, 0.789, 0.1808], ["O", 0.2703, 0.1744, 0.2659], ["O", 0.655, 0.2611, 0.7981], ["O", 0.9462, 0.039, 0.0119], ["Be", 0.7535, 0.3083, 0.4432], ["O", 0.9406, 0.7807, 0.7936], ["Be", 0.6909, 0.6463, 0.2076], ["O", 0.112, 0.2095, 0.9052], ["Be", 0.5297, 0.5258, 0.6956], ["O", 0.3918, 0.792, 0.1276], ["Be", 0.0474, 0.1295, 0.0225], ["O", 0.0384, 0.604, 0.1553], ["Be", 0.5129, 0.5118, 0.918], ["Be", 0.5256, 0.7384, 0.6023], ["Be", 0.7634, 0.2112, 0.8621], ["O", 0.0871, 0.5986, 0.6862], ["O", 0.1462, 0.8673, 0.8404], ["O", 0.9468, 0.4125, 0.2409], ["Be", 0.3216, 0.4618, 0.0754], ["Be", 0.778, 0.5875, 0.7423], ["O", 0.4653, 0.4024, 0.675], ["Be", 0.3962, 0.1216, 0.2816], ["Be", 0.006, 0.6476, 0.7954], ["Be", 0.3454, 0.3363, 0.9469], ["O", 0.4003, 0.4276, 0.1851], ["Be", 0.1688, 0.1218, 0.1839], ["Be", 0.0997, 0.4568, 0.677], ["O", 0.6794, 0.4798, 0.7302], ["Be", 0.6433, 0.0772, 0.1223], ["Be", 0.067, 0.7294, 0.2146], ["O", 0.3305, 0.744, 0.9038], ["O", 0.2413, 0.5811, 0.0949], ["O", 0.8725, 0.3696, 0.4572]]}, "structure_after_r2scan": {"lattice_angstrom": [[11.252, 0.116, -0.127], [0.116, 10.974, 0.057], [-0.127, 0.057, 11.334]], "sites_fractional": [["O", 0.7207, 0.7068, 0.7976], ["Be", 0.3639, 0.9004, 0.5949], ["Be", 0.5433, 0.3236, 0.5972], ["Be", 0.6453, 0.8356, 0.0529], ["O", 0.7211, 0.1964, 0.3659], ["O", 0.5287, 0.0644, 0.8258], ["Be", 0.272, 0.7194, 0.152], ["Be", 0.3837, 0.9297, 0.3947], ["Be", 0.2225, 0.72, 0.4097], ["Be", 0.8123, 0.7902, 0.8503], ["O", 0.4245, 0.995, 0.5096], ["O", 0.4171, 0.9788, 0.2704], ["O", 0.9256, 0.5998, 0.394], ["Be", 0.1277, 0.272, 0.7775], ["O", 0.922, 0.0494, 0.3367], ["Be", 0.5272, 0.4596, 0.1975], ["Be", 0.3978, 0.567, 0.5076], ["O", 0.0656, 0.2458, 0.3624], ["O", 0.3804, 0.2546, 0.8413], ["O", 0.9802, 0.8117, 0.2848], ["O", 0.0189, 0.3672, 0.7584], ["Be", 0.4351, 0.7543, 0.0063], ["Be", 0.7858, 0.0652, 0.3218], ["O", 0.8416, 0.7796, 0.4776], ["O", 0.2529, 0.5908, 0.5055], ["Si", 0.7349, 0.8859, 0.511], ["Be", 0.1401, 0.6496, 0.5743], ["Be", 0.713, 0.9002, 0.253], ["Be", 0.0164, 0.2939, 0.2369], ["O", 0.7103, 0.9486, 0.3833], ["Be", 0.2112, 0.2521, 0.3667], ["O", 0.2714, 0.3106, 0.4773], ["O", 0.1584, 0.1811, 0.6661], ["O", 0.7707, 0.8799, 0.9529], ["O", 0.554, 0.9662, 0.0639], ["O", 0.0892, 0.4038, 0.5412], ["Be", 0.1721, 0.5602, 0.2229], ["O", 0.2328, 0.9208, 0.6385], ["Be", 0.6849, 0.5244, 0.0639], ["O", 0.7946, 0.5775, 0.5894], ["Be", 0.2377, 0.9442, 0.7677], ["Be", 0.215, 0.1076, 0.9265], ["Be", 0.0234, 0.8821, 0.773], ["Be", 0.2013, 0.4469, 0.4552], ["Be", 0.6078, 0.69, 0.8611], ["Be", 0.201, 0.3045, 0.5926], ["Be", 0.9191, 0.5279, 0.1587], ["O", 0.0979, 0.7593, 0.4892], ["Si", 0.5942, 0.2357, 0.2982], ["Be", 0.3521, 0.4507, 0.3093], ["O", 0.5002, 0.6113, 0.8115], ["O", 0.1962, 0.6992, 0.2723], ["O", 0.6423, 0.4713, 0.9465], ["Be", 0.4021, 0.1175, 0.829], ["Be", 0.8603, 0.029, 0.6973], ["Be", 0.3603, 0.3533, 0.7413], ["Be", 0.4838, 0.1171, 0.5059], ["O", 0.2953, 0.0393, 0.8424], ["O", 0.5847, 0.5685, 0.1464], ["Si", 0.7998, 0.6362, 0.4589], ["Be", 0.5795, 0.1633, 0.7408], ["O", 0.2515, 0.338, 0.0339], ["O", 0.8313, 0.3331, 0.8922], ["Be", 0.1603, 0.9412, 0.1131], ["O", 0.5029, 0.6111, 0.5849], ["Be", 0.1026, 0.5621, 0.0283], ["Si", 0.0685, 0.0876, 0.6037], ["Be", 0.0104, 0.1179, 0.4104], ["Be", 0.9745, 0.7515, 0.4108], ["O", 0.7795, 0.9795, 0.607], ["O", 0.2102, 0.46, 0.3154], ["O", 0.1168, 0.9911, 0.2274], ["O", 0.7953, 0.5742, 0.1269], ["O", 0.8974, 0.5534, 0.8206], ["Be", 0.5874, 0.4822, 0.3988], ["O", 0.8273, 0.0806, 0.8196], ["Si", 0.9433, 0.4191, 0.8681], ["O", 0.7472, 0.0194, 0.1928], ["Be", 0.7155, 0.4664, 0.6023], ["Be", 0.1214, 0.3123, 0.0187], ["O", 0.5346, 0.1849, 0.6118], ["O", 0.7057, 0.1075, 0.9857], ["O", 0.5689, 0.1838, 0.1703], ["Be", 0.177, 0.8912, 0.5106], ["O", 0.2269, 0.3783, 0.7158], ["Be", 0.916, 0.4618, 0.3589], ["O", 0.1084, 0.0209, 0.4823], ["O", 0.0661, 0.2258, 0.1274], ["O", 0.4303, 0.8064, 0.6833], ["Si", 0.8229, 0.0179, 0.9553], ["O", 0.965, 0.1762, 0.5433], ["O", 0.0341, 0.4334, 0.9845], ["O", 0.102, 0.6492, 0.913], ["O", 0.628, 0.8046, 0.5472], ["O", 0.5644, 0.7561, 0.9684], ["O", 0.1713, 0.8084, 0.0679], ["O", 0.1926, 0.0579, 0.0486], ["Si", 0.1877, 0.7631, 0.9313], ["O", 0.6059, 0.384, 0.2926], ["Be", 0.999, 0.9516, 0.2779], ["O", 0.6901, 0.596, 0.3726], ["Be", 0.4082, 0.7216, 0.7873], ["O", 0.6473, 0.383, 0.5159], ["Be", 0.4542, 0.9115, 0.1587], ["Be", 0.9928, 0.3097, 0.489], ["Be", 0.6915, 0.3912, 0.8415], ["O", 0.0008, 0.9983, 0.6963], ["O", 0.4861, 0.1832, 0.3787], ["O", 0.2969, 0.8346, 0.4424], ["O", 0.4024, 0.461, 0.9595], ["Be", 0.5839, 0.0359, 0.9449], ["O", 0.4451, 0.5017, 0.3998], ["O", 0.6782, 0.7886, 0.1836], ["O", 0.2693, 0.1746, 0.2703], ["O", 0.6558, 0.2599, 0.7957], ["O", 0.95, 0.0358, 0.0137], ["Be", 0.753, 0.3083, 0.4434], ["O", 0.9362, 0.7851, 0.7954], ["Be", 0.6882, 0.6447, 0.2072], ["O", 0.1129, 0.2058, 0.9052], ["Be", 0.5295, 0.5285, 0.6958], ["O", 0.3923, 0.7889, 0.1275], ["Be", 0.0503, 0.1274, 0.0227], ["O", 0.0358, 0.6044, 0.1516], ["Be", 0.5131, 0.5109, 0.9184], ["Be", 0.5278, 0.7454, 0.6045], ["Be", 0.7639, 0.208, 0.8622], ["O", 0.0843, 0.602, 0.6849], ["O", 0.1442, 0.87, 0.839], ["O", 0.9435, 0.4125, 0.2371], ["Be", 0.3233, 0.4567, 0.078], ["Be", 0.7769, 0.5908, 0.7409], ["O", 0.4633, 0.4051, 0.6729], ["Be", 0.3943, 0.1196, 0.2867], ["Be", 0.005, 0.6494, 0.794], ["Be", 0.3491, 0.3362, 0.9451], ["O", 0.4005, 0.4242, 0.1903], ["Be", 0.1705, 0.1215, 0.1863], ["Be", 0.0977, 0.4576, 0.6757], ["O", 0.6785, 0.4826, 0.7291], ["Be", 0.6469, 0.08, 0.1212], ["Be", 0.0615, 0.7269, 0.2173], ["O", 0.3308, 0.7443, 0.9032], ["O", 0.2389, 0.5763, 0.0964], ["O", 0.8699, 0.3725, 0.4511]]}, "run_times": ["r²SCAN and HSE06 on the channel's crystal in our DFT code (8 atoms): 26 s on 16 vCPUs (Intel Xeon).", "melt, quench and vibrations of the glass with PET-MAD, 6 runs (145 atoms): 2,583 to 5,007 s each on 4 vCPUs (AMD EPYC).", "r²SCAN relaxation of the glass in our DFT code, 6 runs (145 atoms): 66 to 202 s each on 16 vCPUs (AMD EPYC).", "levels of the glass in our DFT code, once with HSE06 and twice with dielectric-dependent PBE0, 6 runs (145 atoms): 202 to 421 s each on 16 vCPUs (AMD EPYC, Intel Xeon).", "melt and quench of the insulator on the channel with PET-MAD, 10 runs (264 atoms): 854 to 2,635 s each on 16 vCPUs (AMD EPYC, Intel Xeon).", "r²SCAN relaxation of the stack in our DFT code, 10 runs (264 atoms): 91 to 209 s each on 16 vCPUs (AMD EPYC, Intel Xeon)."]}